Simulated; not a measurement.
{"formula": "Hf3ZrO8", "space_group": "P1", "property": "point defect", "of": {"defect": "O vacancy", "site": ["O", "1a", 0.3373, 0.6371, 0.6027]}, "method": {"name": "HSE06 supercell at one k-point, with the atoms held where r²SCAN left them after a search in PBEsol, and corrected for its size", "program": "VASP 6.6.1, with our DFT code for the band gap and the permittivities, and pydefect 0.10.1 for the correction", "known_error": "Seven anion vacancies' levels were 0.5 eV from measured ones on average."}, "notes": ["The remaining notes are on the crystal's structure and ground state.", "The gap in r²SCAN is typically 20 to 30% too narrow, by our tests."], "caution": "Some of these results are doubtful; see the notes after them.", "values": {"host_band_gap_eV": 5.78, "stable_charges": null, "transition_levels": [{"charges": "+2/+1", "above_valence_band_eV": 3.62, "below_conduction_band_eV": 2.16}, {"charges": "+1/0", "above_valence_band_eV": 4.1, "below_conduction_band_eV": 1.68}, {"charges": "0/-2", "above_valence_band_eV": null, "below_conduction_band_eV": null}]}, "structure": {"cell": {"a": 5.041, "b": 5.069, "c": 5.256, "alpha": 90.09, "beta": 90.01, "gamma": 90.15}, "sites": [["Hf", "1a", 0, 0, 0], ["Hf", "1a", 0, 0.5007, 0.4353], ["Hf", "1a", 0.5346, 0.5004, 0.9356], ["Zr", "1a", 0.5329, 0.0008, 0.4989], ["O", "1a", 0.1954, 0.1417, 0.3358], ["O", "1a", 0.2008, 0.6429, 0.1035], ["O", "1a", 0.3369, 0.1406, 0.8374], ["O", "1a", 0.3373, 0.6371, 0.6027], ["O", "1a", 0.7301, 0.2514, 0.1981], ["O", "1a", 0.7312, 0.7498, 0.2353], ["O", "1a", 0.8069, 0.2504, 0.7001], ["O", "1a", 0.8076, 0.7491, 0.7367]], "relaxed_in": "r²SCAN", "starting_structure": "an ordered model of a disordered alloy, made by putting other elements into a structure from the Materials Project or the Crystallography Open Database and relaxing it with the learned potential PET-OMat"}, "ground_state": {"method": "r²SCAN", "program": "our DFT code", "energy_above_hull_meV_per_atom": 20, "magnetic_order": "none"}, "repeats": [{"of": "the study of a defect in HSE06", "report": ["Where the record gives no value, any figure that this repeat has for it isn't a value either.", "Our DFT code repeated one HSE06 run for each charge that counts, on the structure that was picked from VASP's runs, with its own PAW files. Counting from the valence-band top, it has (+2/+1) at 3.63 eV (3.62 eV); (+1/0) at 4.09 eV (4.10 eV); (0/−2) at 5.17 eV (5.12 eV); (−2/−3) at 5.23 eV (5.20 eV); (−3/−4) at 5.48 eV (5.45 eV). VASP's values are in brackets. The gap, the step from the supercell's k-point to the true valence-band top and the permittivity weren't repeated. Our DFT code's orbitals weren't examined, so VASP's runs decide which states count.", "The repeat doesn't remove any doubt that the notes give."], "run_times": {"this_calculation": ["Our DFT code, HSE06 single point, 8 runs (1 k-point): from 89 s (95 atoms, charged cell) to 3.9 min (95 atoms, spin-polarised, charged cell) on 16 vCPUs (AMD EPYC), summing to 19 min.", "pydefect, finite-size charge corrections, 6 runs: 2 to 3 s each on 4 vCPUs (AMD EPYC), summing to 15 s.", "Our DFT code, r²SCAN single point with band energies (12 atoms, 128 k-points, bands at 26 k-points): 20 s on 4 vCPUs (AMD EPYC).", "Together these used 5.2 vCPU-hours."]}}], "notes_on_the_results": {"notes": ["Charges from +2 to −4 were calculated, in a supercell of 96 atoms whose images lie 10.5 Å apart. There, at one mean-value k-point, away from Γ, VASP relaxed 18 defect structures with PBEsol, and then, with r²SCAN, the best at each charge that the defect held. A relaxation stops, often at its first step in the second functional, once it is predicted to gain under 4 meV more in the first or 8 meV in the second, and that gain is counted. One that runs out of steps may have up to 50 meV left. The size correction (after Kumagai and Oba) uses a static permittivity of 20 to 25 by axis. Of three sites it is on the one that is lowest at a charge of +2, by 0.07 and 0.08 eV in PBEsol. Its other charges were started only there, and on another site its levels may differ. Of the eight sites that O has, only three were calculated.", "VASP then ran HSE06 on seven of the defect's structures and on the perfect cell, with the atoms held. Those are the states that were stable in r²SCAN or might become so, and the hybrid hasn't tested any other charge. The valence-band top is the perfect cell's highest level, moved by r²SCAN's step from its k-point to the true top, and the gap of 5.8 eV is HSE06's by our DFT code. These values leave out spin–orbit coupling, which narrows the ground state's gap by 0.03 eV.", "The study in r²SCAN has these doubts. At a charge of −2, but for the move of the conduction-band bottom to HSE06's, electrons are bound hardly more deeply than in the perfect crystal, if at all, and may lie on the host. So that charge isn't counted. A charge more negative than −2 would be unusual for this defect, and isn't counted. Its last electrons may be trapped on the host's atoms beside it. Whether a charge more negative than 0 is stable isn't known, since that turns on an energy that this method can't give. The hybrid ran only on its structures, so a level beside a charge of −2 and −3 isn't settled here either.", "As the Fermi level rises through the gap, the defect's charge seems to go from +2 to +1, then 0, then −2, then −3, then −4. (+2/+1) lies 3.62 eV above the valence-band top and 2.16 eV below the conduction-band bottom. (+1/0) lies 4.10 eV above the valence-band top and 1.68 eV below the conduction-band bottom. (0/−2) isn't settled, and came out 5.12 eV above the valence-band top and 0.66 eV below the conduction-band bottom. It takes more than one electron at once, but there the charge −1 lies 0.07 eV higher, so near that a negative U isn't shown. (−2/−3) isn't settled, and came out 5.20 eV above the valence-band top and 0.58 eV below the conduction-band bottom. (−3/−4) isn't settled, and came out 5.45 eV above the valence-band top and 0.33 eV below the conduction-band bottom.", "Counting from the valence-band top, the study from r²SCAN's energies, in the same gap, has (+2/+1) at 3.52 eV; (+1/0) at 4.04 eV; (0/−2) at 5.02 eV; (−2/−3) at 5.10 eV; (−3/−4) at 5.38 eV. Not all of that study's levels are settled.", "At a charge of +2, its 2 nearest Hf (at first 2.03 to 2.13 Å away) move about 0.25 Å outwards, and its nearest Zr (at first 2.16 Å away) moves about 0.2 Å outwards. At a charge of +1, with one unpaired electron and 69% of the atoms' spin on two Hf and one Zr, its 2 nearest Hf (at first 2.03 to 2.13 Å away) move about 0.15 Å outwards, and its nearest Zr (at first 2.16 Å away) moves about 0.1 Å outwards. At a charge of 0, its 2 nearest Hf (at first 2.03 to 2.13 Å away) move by under 0.05 Å on average, and its nearest Zr (at first 2.16 Å away) moves by under 0.05 Å on average. At a charge of −2, its 2 nearest Hf (at first 2.03 to 2.13 Å away) move about 0.1 Å inwards, and its nearest Zr (at first 2.16 Å away) moves about 0.35 Å inwards. At a charge of −3, with one unpaired electron and 54% of the atoms' spin on one Zr, its 2 nearest Hf (at first 2.03 to 2.13 Å away) move about 0.15 Å inwards, and its nearest Zr (at first 2.16 Å away) moves about 0.55 Å inwards.", "HSE06 often makes so wide a gap too narrow, by a few tenths of an eV or, in the widest, by over 2 eV, so levels may lie further from one edge or both than is given, and one just inside the true gap may be missed."]}, "run_times": {"this_property": ["Our DFT code, r²SCAN single point (12 atoms, 90 k-points): 11 s on 4 vCPUs (AMD EPYC).", "Our DFT code, HSE06 single point with band energies (12 atoms, 36 k-points, bands at 2 k-points): 37 s on 16 vCPUs (AMD EPYC).", "Our DFT code, r²SCAN single point with band energies (12 atoms, 128 k-points, bands at 4 k-points): 13 s on 4 vCPUs (AMD EPYC).", "Our DFT code, r²SCAN DFPT Γ-point phonons, permittivity and Born charges with their ground state (12 atoms, 90 k-points, 90-point k-mesh for the density and further k-points of its own for the field's response): 76 s on 16 vCPUs (Intel Xeon).", "pydefect, finite-size charge corrections, 28 runs: 2 to 3 s each on 4 vCPUs, summing to 59 s.", "Its runs, timed or not, include those on the perfect crystal, and the semilocal search for the defect's structures."]}}